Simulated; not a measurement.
{"formula": "SrPtGeO5", "space_group": "C2/c", "property": "electric field gradients and quadrupole couplings", "method": {"name": "r²SCAN", "program": "dft", "known_error": "In our tests on 74 crystals, 83 quadrupole couplings of various elements lay typically 10% from the measured ones, and within 25% four times in five, though small ones can be far off."}, "notes": ["The gradients are for atoms at rest. Vzz is the tensor's principal value of largest size. A coupling is the size of eQVzz/h, for the isotope's tabulated quadrupole moment Q (Stone, IAEA, INDC(NDS)-0833, 2021). A site's number counts its element's sites in the structure's order.", "Spin–orbit coupling is left out, which can move the gradients at and beside Pt. In our tests it moved some heavy elements' by next to nothing, and Bi's in Bi₂Se₃ by over half."], "caution": "Some of these results are doubtful; see the notes after them.", "structure": {"cell": {"a": 6.787, "b": 9.234, "c": 7.28, "beta": 115.48}, "sites": [["Sr", "4e", 0, 0.3403, 0.25], ["Pt", "4a", 0, 0, 0], ["Ge", "4e", 0, 0.6944, 0.25], ["O", "4e", 0, 0.085, 0.25], ["O", "8f", 0.1033, 0.2029, 0.6077], ["O", "8f", 0.1911, 0.4263, 0.9293]], "relaxed_in": "r²SCAN", "starting_structure": "a calculated one from the Alexandria database"}, "values": {"sites": {"Sr": {"Vzz_1e21_V_per_m2": 13.1, "asymmetry": 0.29, "isotope": "87Sr", "quadrupole_coupling_size_MHz": 96.7, "highest_NQR_line_MHz": 16.0}, "Pt": {"Vzz_1e21_V_per_m2": null}, "Ge": {"Vzz_1e21_V_per_m2": 2.43, "asymmetry": 0.15, "isotope": "73Ge", "quadrupole_coupling_size_MHz": 11.5, "highest_NQR_line_MHz": 1.91}, "O1": {"Vzz_1e21_V_per_m2": 14.7, "asymmetry": 0.84, "Vzz_axis": "along c", "isotope": "17O", "quadrupole_coupling_size_MHz": 9.1, "highest_NQR_line_MHz": 2.47}, "O2": {"Vzz_1e21_V_per_m2": 12.3, "asymmetry": 0.7, "Vzz_axis": "at 32° to its shortest bond (to Ge)", "isotope": "17O", "quadrupole_coupling_size_MHz": 7.62, "highest_NQR_line_MHz": 2.12}, "O3": {"Vzz_1e21_V_per_m2": 13.7, "asymmetry": 0.59, "Vzz_axis": "at 24° to its shortest bond (to Ge)", "isotope": "17O", "quadrupole_coupling_size_MHz": 8.48, "highest_NQR_line_MHz": 2.4}}}, "ground_state": {"method": "r²SCAN", "program": "dft", "energy_above_hull_meV_per_atom": 34, "magnetic_order": "none"}, "notes_on_the_results": {"notes": ["In 10²¹ V/m², Vzz comes out as −31.3 (asymmetry 0.24) at Pt. That isn't given as a value, since it's what is left of large parts that cancel, on which our codes have disagreed.", "By Löwdin's projections, O1's p orbital along the axis of Vzz holds 1.42 electrons, and the two across it 1.77 each on average; O2's p orbital along the axis of Vzz holds 1.48 electrons, and the two across it 1.75 each on average; O3's p orbital along the axis of Vzz holds 1.45 electrons, and the two across it 1.77 each on average. These counts move charge from anions to cations, so they compare only between sites with like neighbours, and to about 0.03 electron. In our tests such counts followed large changes of a gradient, but not always those of about 10%.", "Where the asymmetry is near 1, Vzz's sign and axis say little.", "The remaining notes are on the crystal's structure and ground state.", "In our tests on compounds of Rh, Ir, Pd, Pt or Au with oxygen or a halogen, so narrow a gap in r²SCAN was typically 45 to 65% narrower than HSE06's, which may itself be too wide."]}, "run_times": {"this_property": ["r²SCAN single point with electric field gradients (16 atoms, 175 k-points): 23 s on 4 vCPUs (AMD EPYC).", "r²SCAN single point (16 atoms, 175 k-points): 19 s on 4 vCPUs (AMD EPYC).", "Together these used 2.8 vCPU-minutes."]}}